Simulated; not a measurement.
{"formula": "BaSr2Bi2", "space_group": "P-3m1", "property": "electric field gradients and quadrupole couplings", "method": {"name": "r²SCAN+rVV10", "program": "dft", "known_error": "In our tests on 74 crystals, 83 quadrupole couplings of various elements lay typically 10% from the measured ones, and within 25% four times in five, though small ones can be far off."}, "notes": ["The gradients are for atoms at rest. Vzz is the tensor's principal value of largest size. A coupling is the size of eQVzz/h, for the isotope's tabulated quadrupole moment Q (Stone, IAEA, INDC(NDS)-0833, 2021, and for Bi arXiv:2503.19488). The gradients are calculated with harder PAW data than usual, which can change the gradients at elements other than Bi by about a tenth.", "Spin–orbit coupling is left out, which can move the gradients at and beside Bi. In our tests it moved some heavy elements' by next to nothing, and Bi's in Bi₂Se₃ by over half.", "The remaining notes are on the crystal's structure and ground state.", "Without spin–orbit coupling, the gap in r²SCAN+rVV10 of a compound of Pb, Bi or Po can be far wider than the real one, as it is in PbTe and Bi₂Te₃.", "With spin–orbit coupling a gap in r²SCAN+rVV10 is usually too narrow, so it needn't be nearer the real one than the gap without."], "structure": {"cell": {"a": 5.523, "c": 8.289}, "sites": [["Ba", "1a", 0, 0, 0], ["Sr", "2d", "1/3", "2/3", 0.3486], ["Bi", "2d", "1/3", "2/3", 0.768]], "relaxed_in": "r²SCAN+rVV10", "starting_structure": "a calculated one from the Alexandria database"}, "values": {"sites": {"Ba": {"Vzz_1e21_V_per_m2": 1.89, "asymmetry": 0.0, "isotope": "137Ba", "quadrupole_coupling_size_MHz": 10.8, "highest_NQR_line_MHz": 5.4}, "Sr": {"Vzz_1e21_V_per_m2": 2.0, "asymmetry": 0.0, "isotope": "87Sr", "quadrupole_coupling_size_MHz": 14.8, "highest_NQR_line_MHz": 2.46}, "Bi": {"Vzz_1e21_V_per_m2": 5.94, "asymmetry": 0.0, "Vzz_axis": "along c (towards a neighbouring Sr)", "isotope": "209Bi", "quadrupole_coupling_size_MHz": 60.6, "highest_NQR_line_MHz": 10.1}}}, "ground_state": {"method": "r²SCAN+rVV10", "program": "dft", "energy_above_hull_meV_per_atom": 6, "magnetic_order": "none"}, "notes_on_the_results": {"notes": ["By Löwdin's projections, Bi's p orbital along the axis of Vzz holds 1.35 electrons, and the two across it 1.36 each on average. These counts move charge from anions to cations, so they compare only between sites with like neighbours, and to about 0.03 electron. In our tests an imbalance of under 0.2 electron followed the gradient poorly."]}, "run_times": {"this_property": ["r²SCAN+rVV10 single point with electric field gradients (5 atoms, 240 k-points, 800 eV cutoff): 19 s on 4 vCPUs (AMD EPYC).", "r²SCAN+rVV10 single point (5 atoms, 240 k-points): 7 s on 4 vCPUs (AMD EPYC).", "Together these used 1.7 vCPU-minutes."]}}